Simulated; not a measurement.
{"formula": "MgCu4Ga", "space_group": "F-43m", "property": "Bader charges", "method": {"name": "r²SCAN, with Bader's analysis of the density", "program": "our DFT code", "known_error": "In our tests on over 100 crystals, our DFT code's and VASP's mean charges of an element differed by 0.01 e in the median, and by about 0.3 e at most, in perchlorates, where our DFT code's match a calculation with all the electrons."}, "notes": ["A Bader charge is not an oxidation state: in a salt it's usually smaller, and in an alloy it also counts how the atoms share the space.", "Our own script averages the atoms' charges, and gives any maximum of the density on a bond between two like atoms of a non-metal or metalloid to those atoms.", "Electrons between the atoms, as in an electride, count as an atom's unless the density has a maximum there."], "structure": {"cell": {"a": 6.851}, "sites": [["Mg", "4a", 0, 0, 0], ["Cu", "16e", 0.6249, 0.6249, 0.6249], ["Ga", "4c", 0.25, 0.25, 0.25]], "relaxed_in": "r²SCAN", "starting_structure": "a calculated one from the Alexandria database"}, "values": {"mean_charges_e": {"Mg": 1.61, "Cu": -0.39, "Ga": -0.07}, "mean_basin_volumes_Å3": {"Mg": 5.7, "Cu": 14.3, "Ga": 17.6}}, "ground_state": {"method": "r²SCAN", "program": "our DFT code", "energy_above_hull_meV_per_atom": 72, "magnetic_order": "none"}, "run_times": {"this_property": ["Our DFT code, r²SCAN single point with Bader charges (6 atoms, 10×10×10 k-mesh): 16 s on 4 vCPUs (AMD EPYC)."]}}